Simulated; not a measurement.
{"material": "amorphous Zr₆₃Si₂₉Ti₈ oxide", "family": "optical oxide films and glasses", "design": {"base": "Zr", "second": "Ti", "second_percent": 8, "third": "Si", "third_percent": 29, "fourth": null, "fourth_percent": 0}, "nominal_atomic_percent": {"O": 66.67, "Si": 9.67, "Ti": 2.67, "Zr": 21.0}, "method": "One cell of this glass, which learned potentials quenched from the melt and DFT then relaxed. One cell's values scatter about the glass's. Springs kept the hot anions from pairing. So fast a quench leaves more disorder than a real glass has, and the composition may really crystallise or unmix. VASP then calculated the cells in r²SCAN+rVV10 at one k-point, without spin. A cell counts as relaxed if no force is over 0.15 eV/Å. A learned potential proposes how the ions follow a strain or a field, and directions in which it slides are pinned. That can leave one cell's modulus a fifth too high. The moduli are Voigt's averages, an upper bound. Neighbours are counted within 1.32 times the cation's usual distance to its three nearest anions, and their means are over the cations. The mean bond length averages each kind of bond's median. The formation energy is from the elements' crystals and molecules, whose runs had their own cutoff and k-meshes, with no correction. The electrons' responses are plain r²SCAN's. The spectrum is of independent electrons on a finer mesh, with the empty bands raised by HSE06's shift. Tauc's line is fitted where α is 30,000 to 200,000 per cm, and no gap is given where it ends well below the cells' lowest transitions. The index is at 633 nm, from ε∞ in a finite field, with that spectrum's dispersion.", "check_against_measurements": {"summary": "Against measurements on dense films and bulk glasses of oxides and oxynitrides, this method's mean error, and its root-mean-square error in a change, were: density 1% low and 5% (45 cases); Young's modulus 18% low and 21% (29 cases); index 1% high and 3% (34 cases); dielectric constant κ 3% low and 37% (76 cases); Tauc gap 13% low and 23% (31 cases, and 1 with no value). Over amorphous materials of all sorts, they were 1% high and 2% for 50 bond lengths, and 1% high and 13% for 53 coordination numbers. No formation energy or thermal conductivity was compared.", "properties": {"density": {"bar": "met", "least_change_taken_as_resolved": "12%"}, "Young's modulus": {"bar": "missed, with an error in a change of 21% (23% among films), against a bar of 11% and 64% for predicting no change", "least_change_taken_as_resolved": "26%"}, "refractive index": {"bar": "missed, with an error in a change of 4.1% among films, against a bar of 3.5% and 19% for predicting no change", "least_change_taken_as_resolved": "7%"}, "dielectric constant κ": {"bar": "missed, with an error in a change of 37% (45% among films), against a bar of 15% and 90% for predicting no change", "least_change_taken_as_resolved": "57%"}, "Tauc gap": {"bar": "missed, with an error in a change of 23%, against a bar of 9% and 39% for predicting no change", "least_change_taken_as_resolved": "26%"}, "mean bond length": {"bar": "missed, with an error in a change of 2.7% among films, against a bar of 2% and 22% for predicting no change", "least_change_taken_as_resolved": "4%"}, "mean coordination number": {"bar": "missed, with an error in a change of 13% (15% among films), against a bar of 10% and 69% for predicting no change", "least_change_taken_as_resolved": "17%"}}}, "known_limit": "In the comparison with measurements, five of nine films with much La or Zr had a calculated κ of 1.6 to 1.8 times the measured one, though two of LaLuO₃ had a third too little. So a rise in κ that comes from adding either may not be real.", "atoms_in_the_cell": {"O": 66, "Si": 9, "Ti": 3, "Zr": 21}, "density_g_per_cm3": 4.437, "youngs_modulus_gpa": 105.124, "mean_coordination": 5.727, "mean_bond_length_angstrom": 2.029, "formation_energy_ev_per_atom": -3.405, "bulk_modulus_gpa": 85.646, "shear_modulus_gpa": 40.575, "failures": [], "structure_from_the_learned_potential": {"cubic_cell_side_angstrom": 10.845, "positions_angstrom": {"O": [[9.307, 2.008, 10.842], [4.553, 7.226, 0.719], [4.081, 6.482, 3.031], [7.652, 6.419, 2.185], [8.389, 8.407, 0.258], [10.027, 7.647, 2.587], [0.085, 9.74, 0.549], [3.555, 2.174, 8.427], [3.121, 5.214, 10.669], [7.969, 9.325, 3.418], [4.159, 3.007, 0.493], [0.198, 9.563, 6.011], [1.578, 3.951, 5.581], [3.008, 8.873, 2.256], [0.584, 3.916, 3.147], [3.455, 9.131, 9.579], [8.156, 2.901, 5.646], [1.667, 7.762, 4.608], [2.151, 1.721, 3.134], [4.589, 6.785, 8.221], [6.679, 2.282, 0.441], [9.485, 5.493, 0.552], [8.909, 4.218, 3.574], [0.153, 9.63, 3.354], [7.719, 0.194, 9.849], [8.588, 7.177, 5.007], [1.829, 7.578, 8.203], [5.379, 3.952, 8.939], [1.527, 2.883, 0.905], [5.554, 8.676, 2.847], [5.857, 1.882, 7.242], [5.39, 10.031, 7.622], [6.016, 10.371, 5.167], [2.407, 4.566, 8.157], [10.73, 1.487, 4.97], [4.942, 0.707, 10.248], [1.237, 6.25, 2.184], [0.638, 2.834, 9.537], [3.961, 8.588, 5.946], [3.095, 5.865, 5.838], [4.272, 3.847, 6.507], [6.643, 5.443, 7.442], [2.046, 0.457, 10.17], [6.3, 7.885, 5.961], [6.397, 5.418, 10.662], [7.948, 3.66, 9.02], [2.064, 10.39, 7.564], [10.372, 7.188, 6.852], [8.007, 8.506, 7.833], [10.822, 5.835, 4.53], [5.035, 0.83, 1.963], [0.096, 5.601, 8.941], [10.501, 10.824, 9.004], [6.328, 5.574, 4.751], [1.691, 7.805, 10.812], [10.481, 2.587, 7.183], [10.602, 0.865, 2.137], [8.771, 0.219, 6.858], [3.057, 4.218, 2.736], [6.751, 1.65, 4.034], [8.118, 6.162, 9.179], [5.906, 4.004, 2.413], [7.876, 0.314, 1.588], [2.292, 10.597, 4.75], [9.424, 4.856, 6.818], [10.46, 8.222, 9.168]], "Si": [[5.156, 1.729, 0.618], [2.705, 4.451, 6.61], [4.265, 7.889, 2.198], [0.295, 7.031, 8.272], [7.896, 1.272, 0.182], [6.829, 4.858, 9.089], [4.847, 2.972, 7.801], [5.411, 9.274, 6.219], [1.863, 3.141, 2.465]], "Ti": [[8.037, 6.513, 0.218], [2.174, 9.317, 5.876], [0.826, 0.605, 3.712]], "Zr": [[6.35, 10.75, 3.072], [3.366, 7.065, 9.726], [3.94, 0.027, 8.763], [4.604, 5.012, 1.355], [10.496, 7.97, 4.811], [1.186, 8.237, 1.824], [9.885, 3.914, 8.666], [8.786, 9.461, 9.293], [10.043, 5.553, 2.466], [1.328, 9.447, 9.532], [9.384, 9.755, 1.987], [7.254, 1.187, 6.055], [7.035, 3.787, 3.986], [5.035, 6.287, 6.41], [7.034, 7.383, 3.759], [0.347, 1.273, 0.145], [8.268, 6.717, 7.021], [10.711, 0.549, 7.002], [2.55, 3.418, 9.88], [1.995, 5.657, 4.006], [10.196, 3.689, 5.356]]}}, "structure_relaxed_by_dft": {"cubic_cell_side_angstrom": 10.802, "positions_angstrom": {"O": [[9.295, 2.009, 10.775], [4.513, 7.211, 0.547], [4.735, 6.567, 2.959], [7.691, 6.306, 2.142], [8.395, 8.259, 0.205], [9.995, 7.547, 2.51], [0.121, 9.797, 0.593], [3.413, 2.196, 8.324], [3.126, 5.2, 10.737], [8.0, 9.194, 3.411], [4.215, 3.016, 0.563], [0.105, 9.584, 5.927], [1.471, 4.022, 5.743], [3.104, 8.722, 2.313], [0.644, 3.918, 3.205], [3.371, 9.086, 9.447], [8.168, 2.756, 5.72], [1.537, 7.763, 4.529], [2.268, 1.818, 3.353], [4.574, 6.83, 8.188], [6.699, 2.249, 0.462], [9.508, 5.323, 0.516], [8.901, 4.084, 3.591], [0.075, 9.632, 3.222], [7.649, 0.124, 9.866], [8.459, 7.109, 4.896], [1.712, 7.652, 8.103], [5.279, 3.843, 8.968], [1.682, 2.873, 0.989], [5.725, 8.774, 2.506], [5.727, 1.914, 7.094], [5.447, 10.041, 7.575], [6.013, 10.276, 5.114], [2.482, 4.8, 8.281], [10.695, 1.499, 5.009], [4.901, 0.771, 10.138], [1.257, 6.236, 2.22], [0.658, 2.993, 9.613], [3.86, 8.66, 5.987], [3.004, 5.951, 5.858], [4.172, 3.944, 6.525], [6.532, 5.329, 7.491], [2.076, 0.507, 10.105], [6.158, 7.809, 5.836], [6.398, 5.308, 10.634], [7.843, 3.45, 8.962], [1.955, 10.473, 7.472], [10.207, 7.216, 6.746], [7.802, 8.225, 7.817], [10.659, 5.822, 4.514], [5.069, 0.784, 1.94], [0.063, 5.678, 8.854], [10.485, 0.083, 8.988], [6.41, 5.46, 4.893], [1.643, 7.805, 10.8], [10.431, 2.582, 7.279], [0.003, 1.158, 2.154], [8.714, 0.072, 7.047], [3.099, 4.356, 2.83], [6.765, 1.597, 4.097], [8.177, 5.883, 9.13], [5.942, 3.944, 2.468], [7.964, 0.29, 1.596], [2.271, 10.48, 4.635], [9.328, 4.797, 6.82], [10.317, 8.326, 9.052]], "Si": [[5.17, 1.707, 0.617], [2.62, 4.577, 6.71], [4.438, 7.907, 2.008], [0.172, 7.105, 8.168], [7.912, 1.242, 0.192], [6.776, 4.691, 9.073], [4.736, 2.965, 7.746], [5.362, 9.23, 6.192], [1.983, 3.175, 2.555]], "Ti": [[8.079, 6.386, 0.148], [2.077, 9.271, 5.807], [0.834, 0.662, 3.673]], "Zr": [[6.43, 10.708, 3.046], [3.199, 6.946, 9.586], [3.869, 0.029, 8.695], [4.732, 5.005, 1.342], [10.284, 8.032, 4.709], [1.231, 8.241, 1.907], [9.781, 3.965, 8.752], [8.678, 9.606, 8.831], [9.997, 5.44, 2.455], [1.269, 9.45, 9.551], [9.204, 9.401, 1.753], [7.206, 1.083, 6.12], [7.027, 3.683, 4.049], [4.986, 6.202, 6.409], [6.858, 7.265, 3.64], [0.393, 1.347, 0.176], [8.151, 6.529, 6.842], [10.792, 0.601, 7.018], [2.603, 3.431, 9.928], [1.836, 5.656, 4.094], [10.133, 3.604, 5.391]]}}, "run_times": ["melt and quench on the learned potential PET-MAD-S 1.6 (with VASP's single points, to correct its pressure), 6 runs (99 to 102 atoms): 7,340 to 8,301 s each on 4 vCPUs (AMD EPYC).", "r²SCAN+rVV10 relaxation in VASP, 6 runs (99 to 102 atoms): 420 to 1,810 s each on 16 vCPUs (AMD EPYC, Intel Xeon).", "r²SCAN response to a field in VASP, 4 runs (99 to 102 atoms): 1,291 to 2,458 s each on 16 vCPUs (AMD EPYC, Intel Xeon).", "r²SCAN+rVV10 force constants in VASP, 4 runs (99 to 102 atoms): 514 to 692 s each on 16 vCPUs (AMD EPYC, Intel Xeon).", "r²SCAN+rVV10 elastic constants in VASP, 6 runs (99 to 102 atoms): 1,126 to 1,394 s each on 16 vCPUs (AMD EPYC, Intel Xeon).", "HSE06 levels in VASP, 4 runs (99 to 102 atoms): 257 to 290 s each on 16 vCPUs (AMD EPYC).", "r²SCAN optical spectrum in VASP, 4 runs (99 to 102 atoms): 538 to 1,188 s each on 16 vCPUs (AMD EPYC, Intel Xeon)."]}